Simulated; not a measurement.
{"formula": "Mn5SnCl12", "space_group": "C2/m", "property": "magnetic ordering temperature, exchange couplings and magnons", "method": {"name": "r²SCAN+U+rVV10 (U = 1.7 eV on Mn) fit to collinear orders' energies, with a classical Monte Carlo", "program": "The DFT code and UppASD 6.0.2", "known_error": "On oxides and fluorides with a U it was mostly too low, and came within a quarter of the measured ordering temperature for 7 of 9 in our first test but only 1 of 11 in a second, where it gave 0.1 to 2 times the measured one, and it was far too high for a ferromagnetic iodide."}, "notes": ["These values belong to the calculated collinear order, which may well not be the real one, and another order would have others.", "The couplings are from the energies of collinear orders, with the relaxed crystal held. 25 runs were made, in cells of up to 36 atoms. The k-meshes have 12 to 24 points.", "In a ferrimagnet the Curie–Weiss temperature describes only the susceptibility far above the transition, and says little about the transition itself.", "The Curie–Weiss temperature is much rougher than an ordering temperature, and can have the wrong sign where couplings compete.", "A coupling's neighbours are the number of such pairs that an atom of its first site has, on average.", "With the same couplings, quantum spins S would have mean-field and Curie–Weiss temperatures (S + 1)/S times as large as these classical ones.", "With a U the couplings and magnons may still be too strong. Classical spins order too low, which can hide that in the temperature.", "An element's sites are numbered as they come in the structure.", "The values leave out spin–orbit coupling.", "The remaining notes are on the crystal's structure and ground state.", "In our tests on five chlorides and bromides, the gap in r²SCAN with a U was up to 1.5 eV too narrow.", "r²SCAN+U+rVV10 can choose the wrong magnetic order, or give one to a crystal that really has none."], "caution": "Some of these results are doubtful; see the notes after them.", "values": {"curie_temperature_K": 15, "mean_field_temperature_K": 25, "curie_weiss_temperature_K": 20, "model_keeps_the_order": true, "magnon_bandwidth_meV": 3.9, "mean_spins_with_what_they_induce_μB": {"Mn1": 5.0, "Mn2": 5.0, "Mn3": 5.0}, "chief_couplings": [{"pair": "Mn1–Mn2", "distance_Å": 3.78, "neighbours": 4, "spins": "parallel", "J_meV": 1.11}, {"pair": "Mn1–Mn2", "distance_Å": 3.78, "neighbours": 2, "spins": "parallel", "J_meV": 0.81}, {"pair": "Mn2–Mn2", "distance_Å": 3.78, "neighbours": 2, "spins": "parallel", "J_meV": 1.12}, {"pair": "Mn2–Mn2", "distance_Å": 3.78, "neighbours": 1, "spins": "parallel", "J_meV": 0.71}, {"pair": "Mn3–Mn3", "distance_Å": 3.78, "neighbours": 2, "spins": "parallel", "J_meV": 1.43}, {"pair": "Mn3–Mn3", "distance_Å": 3.78, "neighbours": 1, "spins": "parallel", "J_meV": 1.18}, {"pair": "Mn1–Mn3", "distance_Å": 6.2, "neighbours": 4, "spins": "opposed", "J_meV": -0.05}, {"pair": "Mn2–Mn3", "distance_Å": 6.2, "neighbours": 2, "spins": "opposed", "J_meV": -0.12}, {"pair": "Mn2–Mn3", "distance_Å": 6.2, "neighbours": 2, "spins": "opposed", "J_meV": 0.06}, {"pair": "Mn2–Mn3", "distance_Å": 7.26, "neighbours": 2, "spins": "opposed", "J_meV": -0.09}, {"pair": "Mn1–Mn1", "distance_Å": 6.54, "neighbours": 2, "spins": "parallel", "J_meV": 0.71}]}, "structure": {"cell": {"a": 6.541, "b": 11.327, "c": 11.808, "beta": 100.64}, "sites": [["Mn", "2a", 0, 0, 0], ["Mn", "4g", 0, 0.3336, 0], ["Mn", "4h", 0, 0.1667, 0.5], ["Sn", "2d", 0, 0.5, 0.5], ["Cl", "4i", 0.1751, 0, 0.6261], ["Cl", "4i", 0.3735, 0, 0.1181], ["Cl", "8j", 0.1285, 0.1663, 0.8843], ["Cl", "8j", 0.2255, 0.3165, 0.6261]], "relaxed_in": "r²SCAN+U+rVV10 (U = 1.7 eV on Mn)", "starting_structure": "a calculated one from the Alexandria database"}, "ground_state": {"method": "r²SCAN+U+rVV10", "program": "dft", "energy_above_hull_meV_per_atom": 27, "magnetic_order": "ferrimagnetic", "kind_of_order_is_decided_in_this_method": false}, "notes_on_the_results": {"notes": ["They are fitted to E = −Σ J e·e over pairs of unit vectors, so a positive J favours parallel spins. There are 16 couplings, out to 7.3 Å, which take in those of longer bonds. Of the couplings, 5 are too small to tell from none, and taken as none. The fit has no separate term for 2 bonds within that reach, the shortest at 7.26 Å, so their couplings are either missing or taken in by others. The fit misses the energies by 0.06 meV per spin, where those energies span 4.4 meV per spin. With only 7 of the couplings it misses by 0.13, so the others may be standing in for something else, and the results are rough.", "All of one atom's couplings add up to: Mn1 +7.67, Mn2 +6.27, Mn3 +4.43 meV. In such a sum each counts as positive where it favours this order. In the model, parallel spins lie 0.31 meV per spin above this order, with the structure held.", "In the model this order is stable against every small turn, so no spiral, canting or other order lies lower.", "The magnons are from linear spin-wave theory without anisotropy, and the long waves' energy doesn't go as the square of their wavevector, so no stiffness is given for them.", "The remaining notes are on the crystal's structure and ground state.", "The magnetic order is undecided, since the lowest states are too close to rank with confidence."]}, "run_times": {"this_property": ["r²SCAN+U+rVV10 single point, 25 runs (spin-polarised): from 7 s to 29 s (both of those: 36 atoms, 12 k-points) on 16 vCPUs, summing to 6.4 min.", "UppASD, classical Heisenberg Monte Carlo temperature scan with the model's ground state and spin waves (5 spins and 29 couplings per cell, supercells of some thousands of spins): 29 s on 16 vCPUs (AMD EPYC).", "Together these used 1.8 vCPU-hours."]}}